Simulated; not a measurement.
{"formula": "TaNbBeB", "space_group": "Amm2", "property": "plasma frequency and Fermi velocity", "method": {"name": "r²SCAN", "program": "The DFT code and BoltzTraP2 26.3.1", "known_error": "In our tests on 28 metals, its plasma frequencies missed the measured ones by 13% in the median and were mostly too high, most of all in the magnets Fe and FeSn, at 1.7 and 2.6 times the measured."}, "notes": ["BoltzTraP2 interpolated the bands from 638 irreducible k-points. The sums over the Fermi surface are at 300 K, without spin–orbit coupling. The plasma frequency is Drude's, unscreened. All electrons are taken to have one mean free path λ, which isn't calculated. Correlations that make electrons heavier are left out."], "values": {"plasma_frequency_eV": 4.85, "rms_fermi_velocity_1e5_m_per_s": 5.48, "resistivity_times_mean_free_path_1e-16_ohm_m2": 12.1, "lowest_plasma_frequency_eV": 3.95, "highest_plasma_frequency_eV": 6.11, "resistivity_times_mean_free_path_along_best_axis_1e-16_ohm_m2": 7.73, "resistivity_times_mean_free_path_along_worst_axis_1e-16_ohm_m2": 17.5}, "structure": {"cell": {"a": 3.266, "b": 3.325, "c": 8.925}, "sites": [["Ta", "2a", 0, 0, 0], ["Nb", "2b", 0.5, 0, 0.2921], ["Be", "2a", 0, 0, 0.7071], ["B", "2b", 0.5, 0, 0.5792]], "relaxed_in": "r²SCAN", "starting_structure": "a calculated one from the Alexandria database"}, "ground_state": {"method": "r²SCAN", "program": "dft", "energy_above_hull_meV_per_atom": 0, "magnetic_order": "none"}, "notes_on_the_results": {"notes": ["The plasma frequency is 6.11 eV along a, 4.20 along b and 3.95 along c, with a root mean square of 4.85. On their own k-mesh, these sums have 0.36 states per eV and atom at the Fermi level.", "The resistivity times λ is 7.73 × 10⁻¹⁶ Ω m² along a, 16.2 along b and 17.5 along c, with a harmonic mean of 12.1."]}, "run_times": {"this_property": ["r²SCAN single point with band energies, 3 runs (4 atoms, 864 k-points): from 8 s (bands at 320 k-points) to 19 s (bands at 638 k-points) on 4 vCPUs (AMD EPYC), summing to 40 s.", "BoltzTraP2, band interpolation and Boltzmann transport, 2 runs (4 atoms, 4 bands): 5 s (268 irreducible k-points) and 6 s (638 irreducible k-points) on 4 vCPUs (AMD EPYC).", "Together these used 3.4 vCPU-minutes."]}}